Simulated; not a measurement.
{"series": "Monolayers with Pd on the site of a cation beside O on the site of an anion", "what_changes": "the host", "about": "These values are gathered from the members' own records, and the series may have further members that aren't given here. A pair of members is compared in the methods that have both. The methods disagree on it if two put it in opposite orders, each by more than any stated margin, and it's otherwise too close to tell if one is within that margin. Signs are counted likewise. A percentage is null where the mean size is within the margin. Agreement between methods doesn't show that they're right.", "quantities": [{"quantity": "the neutral defect's formation energy, with every element from its own phase, in eV", "methods_and_checks": ["Plane-wave DFT, of single defects or pairs in free-standing monolayers, in cells of 72 to 252 sites at Γ, with no spin–orbit coupling. Each charge's lowest shape and spin was searched for, and charged cells are corrected to a lone defect. HSE06, r²SCAN+rVV10 and rev-vdW-DF2 are relaxed on their own lattices. The screened hybrid, whose exact exchange follows the sheet's screening, is a single point on HSE06's structure. X_Y is X on a site of Y, v a vacancy, ad an adatom and i an interstitial. The levels missed their lab check, by about 15% of the gap against 12 that were measured on substrates, and ordered those no better than chance. HSE06's type of doping was right in 24 of 26 cases. No formation energy was checked against a measurement."], "members": [{"member": "Pd_Mo–O_S in MoS₂", "note": "Its reservoir is a metal that HSE06 suits poorly. At the charge 0, r²SCAN+rVV10 has another shape or spin than HSE06, and rev-vdW-DF2 starts from that.", "HSE06": 3.97, "r²SCAN+rVV10": 3.48, "rev-vdW-DF2": 3.31}, {"member": "Pd_W–O_Se in WSe₂", "note": "Its reservoir is a metal that HSE06 suits poorly. At the charge 0, r²SCAN+rVV10 has another shape or spin than HSE06, and rev-vdW-DF2 starts from that.", "HSE06": 2.01, "r²SCAN+rVV10": 1.54, "rev-vdW-DF2": 1.35}, {"member": "Pd_Mo–O_Se in MoSe₂", "note": "Its reservoir is a metal that HSE06 suits poorly. At the charge 0, r²SCAN+rVV10 has another shape or spin than HSE06, and rev-vdW-DF2 starts from that.", "HSE06": 2.62, "r²SCAN+rVV10": 2.16, "rev-vdW-DF2": 1.94}, {"member": "Pd_Mo–O_Te in MoTe₂", "note": "Its reservoir is a metal that HSE06 suits poorly.", "HSE06": 0.49, "r²SCAN+rVV10": 0.16, "rev-vdW-DF2": 0.1}, {"member": "Pd_Pt–O_Se in PtSe₂", "note": "Its reservoir is a metal that HSE06 suits poorly.", "HSE06": 1.42, "r²SCAN+rVV10": 0.78, "rev-vdW-DF2": 0.57}], "agreement": {"margin": 0.1, "all methods": {"on_each_member's_sign": {"agree": 4, "disagree": 0, "too_close_to_tell": 1}, "on_each_pair's_order": {"agree": 10, "disagree": 0}}, "r²SCAN+rVV10 against HSE06": {"on_each_member's_sign": {"agree": 5, "disagree": 0}, "on_each_pair's_order": {"agree": 10, "disagree": 0}, "mean_difference": -0.478, "mean_absolute_difference_as_percent_of_the_mean_size": 22.7, "mean_absolute_difference_in_changes_between_members_as_percent_of_their_mean_size": 8.0}, "rev-vdW-DF2 against HSE06": {"on_each_member's_sign": {"agree": 4, "disagree": 0, "too_close_to_tell": 1}, "on_each_pair's_order": {"agree": 10, "disagree": 0}, "mean_difference": -0.648, "mean_absolute_difference_as_percent_of_the_mean_size": 30.8, "mean_absolute_difference_in_changes_between_members_as_percent_of_their_mean_size": 11.5}}}, {"quantity": "the (+1/0) level, in eV above the middle of each method's own gap", "methods_and_checks": ["Plane-wave DFT, of single defects or pairs in free-standing monolayers, in cells of 72 to 252 sites at Γ, with no spin–orbit coupling. Each charge's lowest shape and spin was searched for, and charged cells are corrected to a lone defect. HSE06, r²SCAN+rVV10 and rev-vdW-DF2 are relaxed on their own lattices. The screened hybrid, whose exact exchange follows the sheet's screening, is a single point on HSE06's structure. X_Y is X on a site of Y, v a vacancy, ad an adatom and i an interstitial. The levels missed their lab check, by about 15% of the gap against 12 that were measured on substrates, and ordered those no better than chance. HSE06's type of doping was right in 24 of 26 cases. No formation energy was checked against a measurement."], "members": [{"member": "Pd_Mo–O_S in MoS₂", "note": "HSE06's gap is 2.22 eV. At the charge 0, r²SCAN+rVV10 has another shape or spin than HSE06, and rev-vdW-DF2 starts from that.", "HSE06": -0.55, "screened hybrid": -0.51, "r²SCAN+rVV10": -0.54, "rev-vdW-DF2": -0.56}, {"member": "Pd_W–O_Se in WSe₂", "note": "HSE06's gap is 2.08 eV. At the charge 0, r²SCAN+rVV10 has another shape or spin than HSE06, and rev-vdW-DF2 starts from that.", "HSE06": -0.64, "screened hybrid": -0.62, "r²SCAN+rVV10": -0.61, "rev-vdW-DF2": -0.64}, {"member": "Pd_Mo–O_Se in MoSe₂", "note": "HSE06's gap is 1.98 eV. At the charge 0, r²SCAN+rVV10 has another shape or spin than HSE06, and rev-vdW-DF2 starts from that.", "HSE06": -0.57, "screened hybrid": -0.53, "r²SCAN+rVV10": -0.53, "rev-vdW-DF2": -0.55}, {"member": "Pd_Mo–O_Te in MoTe₂", "note": "HSE06's gap is 1.57 eV.", "HSE06": -0.55, "screened hybrid": -0.46, "r²SCAN+rVV10": -0.48, "rev-vdW-DF2": -0.38}, {"member": "Pd_Pt–O_Se in PtSe₂", "note": "No such level was found in or near the gap."}], "agreement": {"margin": 0.1, "all methods": {"on_each_member's_sign": {"agree": 4, "disagree": 0}, "on_each_pair's_order": {"agree": 0, "disagree": 0, "too_close_to_tell": 6}}, "screened hybrid against HSE06": {"on_each_member's_sign": {"agree": 4, "disagree": 0}, "on_each_pair's_order": {"agree": 0, "disagree": 0, "too_close_to_tell": 6}, "mean_difference": 0.0475, "mean_absolute_difference_as_percent_of_the_mean_size": 8.2, "mean_absolute_difference_in_changes_between_members_as_percent_of_their_mean_size": null}, "r²SCAN+rVV10 against HSE06": {"on_each_member's_sign": {"agree": 4, "disagree": 0}, "on_each_pair's_order": {"agree": 0, "disagree": 0, "too_close_to_tell": 6}, "mean_difference": 0.0375, "mean_absolute_difference_as_percent_of_the_mean_size": 6.5, "mean_absolute_difference_in_changes_between_members_as_percent_of_their_mean_size": null}, "rev-vdW-DF2 against HSE06": {"on_each_member's_sign": {"agree": 4, "disagree": 0}, "on_each_pair's_order": {"agree": 0, "disagree": 0, "too_close_to_tell": 6}, "mean_difference": 0.045, "mean_absolute_difference_as_percent_of_the_mean_size": 8.7, "mean_absolute_difference_in_changes_between_members_as_percent_of_their_mean_size": null}}}, {"quantity": "the (0/-1) level, in eV above the middle of each method's own gap", "methods_and_checks": ["Plane-wave DFT, of single defects or pairs in free-standing monolayers, in cells of 72 to 252 sites at Γ, with no spin–orbit coupling. Each charge's lowest shape and spin was searched for, and charged cells are corrected to a lone defect. HSE06, r²SCAN+rVV10 and rev-vdW-DF2 are relaxed on their own lattices. The screened hybrid, whose exact exchange follows the sheet's screening, is a single point on HSE06's structure. X_Y is X on a site of Y, v a vacancy, ad an adatom and i an interstitial. The levels missed their lab check, by about 15% of the gap against 12 that were measured on substrates, and ordered those no better than chance. HSE06's type of doping was right in 24 of 26 cases. No formation energy was checked against a measurement."], "members": [{"member": "Pd_Mo–O_S in MoS₂", "note": "HSE06's gap is 2.22 eV. At the charge 0, r²SCAN+rVV10 has another shape or spin than HSE06, and rev-vdW-DF2 starts from that.", "HSE06": 0.48, "screened hybrid": 0.51, "r²SCAN+rVV10": 0.47, "rev-vdW-DF2": 0.48}, {"member": "Pd_W–O_Se in WSe₂", "note": "HSE06's gap is 2.08 eV. At the charge 0, r²SCAN+rVV10 has another shape or spin than HSE06, and rev-vdW-DF2 starts from that.", "HSE06": 0.33, "screened hybrid": 0.35, "r²SCAN+rVV10": 0.33, "rev-vdW-DF2": 0.34}, {"member": "Pd_Mo–O_Se in MoSe₂", "note": "HSE06's gap is 1.98 eV. At the charge 0, r²SCAN+rVV10 has another shape or spin than HSE06, and rev-vdW-DF2 starts from that.", "HSE06": 0.32, "screened hybrid": 0.38, "r²SCAN+rVV10": 0.38, "rev-vdW-DF2": 0.38}, {"member": "Pd_Mo–O_Te in MoTe₂", "note": "HSE06's gap is 1.57 eV.", "HSE06": 0.09, "screened hybrid": 0.18, "r²SCAN+rVV10": 0.22, "rev-vdW-DF2": 0.19}, {"member": "Pd_Pt–O_Se in PtSe₂", "note": "HSE06's gap is 1.98 eV.", "HSE06": 0.66, "screened hybrid": 0.75, "r²SCAN+rVV10": 0.76, "rev-vdW-DF2": 0.79}], "agreement": {"margin": 0.1, "all methods": {"on_each_member's_sign": {"agree": 4, "disagree": 0, "too_close_to_tell": 1}, "on_each_pair's_order": {"agree": 8, "disagree": 0, "too_close_to_tell": 2}}, "screened hybrid against HSE06": {"on_each_member's_sign": {"agree": 4, "disagree": 0, "too_close_to_tell": 1}, "on_each_pair's_order": {"agree": 9, "disagree": 0, "too_close_to_tell": 1}, "mean_difference": 0.058, "mean_absolute_difference_as_percent_of_the_mean_size": 15.4, "mean_absolute_difference_in_changes_between_members_as_percent_of_their_mean_size": 15.4}, "r²SCAN+rVV10 against HSE06": {"on_each_member's_sign": {"agree": 4, "disagree": 0, "too_close_to_tell": 1}, "on_each_pair's_order": {"agree": 8, "disagree": 0, "too_close_to_tell": 2}, "mean_difference": 0.056, "mean_absolute_difference_as_percent_of_the_mean_size": 16.0, "mean_absolute_difference_in_changes_between_members_as_percent_of_their_mean_size": 29.2}, "rev-vdW-DF2 against HSE06": {"on_each_member's_sign": {"agree": 4, "disagree": 0, "too_close_to_tell": 1}, "on_each_pair's_order": {"agree": 8, "disagree": 0, "too_close_to_tell": 2}, "mean_difference": 0.06, "mean_absolute_difference_as_percent_of_the_mean_size": 16.0, "mean_absolute_difference_in_changes_between_members_as_percent_of_their_mean_size": 26.9}}}]}